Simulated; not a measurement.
{"formula": "FePt5Cu2", "space_group": "I4/mmm", "property": "Bader charges", "method": {"name": "r²SCAN, with Bader's analysis of the density", "program": "our DFT code", "known_error": "In our tests on over 100 crystals, our DFT code's and VASP's mean charges of an element differed by 0.01 e in the median, and by about 0.3 e at most, in perchlorates, where our DFT code's match a calculation with all the electrons."}, "notes": ["Sites are numbered by element in the order of the structure's list, and are given only where an element's atoms differ by 0.05 e or more.", "A Bader charge is not an oxidation state: in a salt it's usually smaller, and in an alloy it also counts how the atoms share the space.", "Our own script averages the atoms' charges, and gives any maximum of the density on a bond between two like atoms of a non-metal or metalloid to those atoms.", "Electrons between the atoms, as in an electride, count as an atom's unless the density has a maximum there.", "The values leave out spin–orbit coupling.", "The remaining notes are on the crystal's structure and ground state.", "r²SCAN puts the magnetic metals Cr, Fe and Co too low in energy beside many of their compounds, so one that has been made can seem unstable, most of all where that element is among its competing phases.", "r²SCAN can give a metal moments that are too large, or that the real one lacks, and can choose the wrong order."], "structure": {"cell": {"a": 3.922, "c": 14.638}, "sites": [["Fe", "2a", 0, 0, 0], ["Pt", "2b", 0, 0, 0.5], ["Pt", "8g", 0, 0.5, 0.1288], ["Cu", "4e", 0, 0, 0.2504]], "relaxed_in": "r²SCAN", "starting_structure": "a calculated one from the Alexandria database"}, "values": {"mean_charges_e": {"Fe": 1.05, "Pt": -0.36, "Cu": 0.37}, "charges_of_unlike_sites_e": {"Pt1": -0.25, "Pt2": -0.39}, "mean_basin_volumes_Å3": {"Fe": 9.4, "Pt": 16.5, "Cu": 10.2}}, "ground_state": {"method": "r²SCAN", "program": "our DFT code", "energy_above_hull_meV_per_atom": 11, "magnetic_order": "ferromagnetic"}, "run_times": {"this_property": ["Our DFT code, r²SCAN single point with Bader charges (8 atoms, 784 k-points, spin-polarised): 90 s on 4 vCPUs (AMD EPYC)."]}}